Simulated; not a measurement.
{"formula": "Mn2C", "space_group": "P-31m", "property": "Bader charges", "method": {"name": "r²SCAN, with Bader's analysis of the density", "program": "our DFT code", "known_error": "In our tests on over 100 crystals, our DFT code's and VASP's mean charges of an element differed by 0.01 e in the median, and by about 0.3 e at most, in perchlorates, where our DFT code's match a calculation with all the electrons."}, "notes": ["Sites are numbered by element in the order of the structure's list, and are given only where an element's atoms differ by 0.05 e or more.", "A Bader charge is not an oxidation state: in a salt it's usually smaller, and in an alloy it also counts how the atoms share the space.", "Our own script averages the atoms' charges, and gives any maximum of the density on a bond between two like atoms of a non-metal or metalloid to those atoms.", "Electrons between the atoms, as in an electride, count as an atom's unless the density has a maximum there.", "The remaining notes are on the crystal's structure and ground state.", "r²SCAN can give a metal moments that are too large, or that the real one lacks, and can choose the wrong order."], "caution": "The crystal's structure or ground state is in some doubt; see the notes after the results.", "values": {"mean_charges_e": {"Mn": 0.75, "C": -1.5}, "charges_of_unlike_sites_e": {"C1": -1.6, "C2": -1.45}, "mean_basin_volumes_Å3": {"Mn": 10.6, "C": 9.9}}, "structure": {"cell": {"a": 4.908, "c": 4.482}, "sites": [["Mn", "6k", 0.3359, 0, 0.2495], ["C", "1a", 0, 0, 0], ["C", "2d", "1/3", "2/3", 0.5]], "relaxed_in": "r²SCAN", "starting_structure": "a calculated one from the Open Quantum Materials Database"}, "ground_state": {"method": "r²SCAN", "program": "our DFT code", "energy_above_hull_meV_per_atom": 37, "magnetic_order": "ferromagnetic"}, "notes_on_the_results": {"notes": ["The remaining notes are on the crystal's structure and ground state.", "The crystal lies 37 meV per atom above another structure of this formula, one built by analogy with a form of Fe₂C, in space group Pnnm."]}, "run_times": {"this_property": ["Our DFT code, r²SCAN single point with Bader charges (9 atoms, 1,100 k-points, spin-polarised): 25 s on 16 vCPUs (AMD EPYC)."]}}